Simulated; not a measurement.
{"material": "amorphous SiO₂/largely crystalline HfO₂ with an oxide layer of 50% Ge and 50% V, at 3.6×10¹⁴ cations/cm²", "family": "thinner and thicker dipole layers between amorphous silica and largely crystalline hafnia", "design": {"dopant": "V", "codopant": "Ge", "share": 50, "cations": 4}, "added_cations_1e14_per_cm2": {"Ge": 1.81, "V": 1.81}, "method": "Learned potentials made this structure. NEP89 quenched the two films, and PET-MAD relaxed them, and then, with every mass set to 25 u, melted the middle of the stack at 5000 K, held it at 3200 K for 4.5 ps, cooled it to 1400 K in 9 ps and then to 100 K, and relaxed it. r²SCAN at 500 eV (PAW, Γ point, dipole correction) then relaxed it for up to 12 steps, towards 0.12 eV/Å. Atoms tagged 0 stayed where the potentials put them, and those tagged 2 moved as one body. The undoped stacks' and crystalline oxides' values were calculated beforehand in the DFT code, with the same PAW files. A threshold shift is the vacuum step of a blank, which is the same stack with a layer of HfO₂, less this stack's. The blank's layer has as many cations as this one. What HSE06 adds to the blank is taken from a blank with eight. No cell was tested for whether bonds still join the silica to the hafnia.", "check_against_measurements": "At this dose the method failed its check. With La, Al and Y, mean shifts from the blank were 0.165 V off, where predicting no shift gives 0.166, though the three came out in the measured order. From the stack with no layer, which wasn't the check's zero, they were 0.05 V off. The measured values were interpolated or scaled from other doses, and the other elements and quantities are unchecked at this one. No measured shift was compared for Ge. No measured shift was compared for V.", "limits": "There is no silicon channel, gate metal or fixed charge, and the layer was put at the interface by hand. The potentials have no explicit long-range electrostatics. PET-MAD's energies favour large dipoles more than r²SCAN's do, so it probably exaggerates differences between layers. The slab's free faces can set its gap. The melt's height is fixed by an assumed volume for each oxide, which the added thickness mostly repeats.", "note": "This is one small glass. Its step scatters from glass to glass by 0.6 to 1.2 V, depending on the layer, so only the mean of many is a prediction. A state's shares are as the DFT code divides it among the atoms, and another division would give other shares.", "zero_of_the_shifts": "The blank only adds HfO₂ to HfO₂, which should shift nothing, yet its vacuum step lies 0.21 ± 0.05 V from that of the stack with no layer, for an unknown cause. So the zero of these shifts is unsure by about that much, and those from the blank were mostly more negative than the measured ones. This layer's mean shift is negative from the blank and positive from the stack with no layer, so the calculation doesn't show which way it moves a threshold.", "threshold_shift_of_all_cells_V": {"mean": -0.14, "standard_error": 0.072, "cells": 121, "mean_from_the_stack_with_no_layer": 0.063}, "r2SCAN": {"vacuum_step_hafnia_less_silica_eV": -1.063, "slab_gap_eV": 2.74, "highest_filled_state_shares": {"Si": 0.01, "O": 0.95, "Hf": 0.04, "V": 0.0, "Ge": 0.0}, "lowest_empty_state_shares": {"Si": 0.0, "O": 0.24, "Hf": 0.04, "V": 0.73, "Ge": 0.0}, "threshold_shift_V": -0.38, "largest_force_left_eV_per_angstrom": 0.108, "dopants": {"Ge": {"effective_coordination_number": 4.25, "oxygen_bond_angstrom": 1.786, "share_of_its_oxygens_on_Si": 0.12, "share_of_its_oxygens_on_Hf": 0.75}, "V": {"effective_coordination_number": 3.35, "oxygen_bond_angstrom": 1.685, "share_of_its_oxygens_on_Si": 0.0, "share_of_its_oxygens_on_Hf": 0.62}}, "Si_O_Si_bridges": 45, "oxygens_on_one_Si": 6, "O_O_bonds": 0}, "structure_from_the_learned_potentials": {"cell_angstrom": [10.5, 10.5, 28.0], "elements": "Si O O O O O O Si O Si O O Si O Si Si O O O O O O O Si O Si Si Si O Si O O Si O Si O O O Si Si O O O O O O Si Si O O O O O O Si Si O O O O O Si Si O O O O Si O Si O Si Hf O O Hf O O Hf Hf Hf O O Hf O O Hf O O O O O O Hf Hf O O Hf O O O O O O O O Hf O O Hf O O Hf Hf O O Hf O O O O O O Hf O Hf O O O Hf O O O Hf Hf Hf Hf O O O O O Hf Hf V O O O O O Ge O V O Ge O O", "tags": "1110101010101110100110010101011000111110100101100001110011010011010000012111122211122211212122121112111211122212212212112221211112122121212122221111111111111", "positions_angstrom": [[7.287, 4.142, 11.759], [2.562, 10.337, 11.242], [8.244, 6.78, 14.961], [4.388, 4.452, 6.074], [2.436, 7.662, 11.58], [7.135, 4.186, 6.007], [2.414, 2.495, 11.777], [8.097, 5.47, 6.382], [6.959, 2.618, 12.13], [2.338, 1.19, 5.818], [6.437, 1.425, 9.799], [5.652, 2.505, 7.451], [5.616, 7.39, 9.639], [7.037, 6.604, 9.803], [10.032, 5.195, 12.481], [0.326, 8.301, 8.443], [8.208, 8.24, 11.788], [5.387, 7.601, 8.052], [7.51, 8.94, 6.985], [7.016, 0.055, 11.999], [3.57, 5.811, 12.916], [2.685, 3.723, 7.786], [7.8, 0.941, 7.576], [1.56, 3.617, 10.968], [9.202, 10.196, 5.43], [6.268, 1.347, 11.406], [0.176, 9.542, 5.761], [3.224, 6.256, 11.418], [9.549, 5.746, 5.681], [3.253, 1.29, 11.086], [10.08, 6.5, 11.547], [5.148, 8.707, 5.79], [6.307, 1.23, 8.223], [0.181, 9.492, 7.375], [1.766, 8.973, 10.944], [6.158, 5.204, 12.095], [9.565, 8.101, 9.459], [4.413, 6.586, 10.349], [7.348, 5.202, 9.08], [5.132, 10.328, 6.046], [8.789, 3.994, 15.743], [1.743, 5.409, 5.846], [5.978, 4.854, 8.288], [2.359, 5.021, 10.766], [0.517, 6.892, 7.653], [3.409, 1.689, 9.504], [3.812, 5.802, 14.535], [0.481, 6.482, 6.079], [0.49, 7.967, 5.293], [2.345, 2.781, 5.361], [3.814, 0.568, 5.501], [5.912, 8.798, 10.408], [1.623, 8.697, 9.341], [0.199, 3.948, 11.76], [2.765, 4.144, 6.216], [6.256, 7.944, 6.721], [7.801, 4.154, 10.223], [6.022, 8.216, 12.995], [8.501, 5.274, 7.958], [4.706, 1.252, 11.769], [6.557, 0.323, 5.383], [7.849, 10.387, 6.314], [6.75, 8.991, 11.791], [0.249, 9.074, 11.537], [1.267, 0.123, 5.189], [1.127, 2.877, 9.567], [5.297, 0.058, 7.672], [2.272, 2.344, 8.531], [1.971, 1.234, 7.402], [5.749, 4.013, 6.897], [7.004, 6.656, 6.102], [9.634, 7.995, 11.083], [9.912, 2.224, 22.376], [4.544, 0.539, 18.937], [7.087, 4.002, 19.19], [0.585, 5.741, 18.656], [7.384, 2.405, 17.358], [3.514, 3.973, 22.803], [2.071, 7.472, 21.281], [4.662, 5.722, 22.369], [3.309, 4.006, 17.108], [4.118, 9.299, 17.142], [4.571, 7.493, 18.893], [9.91, 5.724, 22.385], [5.912, 5.722, 20.784], [5.954, 0.471, 22.75], [0.548, 2.224, 18.62], [7.391, 5.617, 17.346], [8.762, 7.475, 22.811], [1.493, 8.599, 17.023], [8.765, 0.48, 22.811], [1.818, 0.392, 18.935], [8.763, 3.972, 22.806], [4.66, 9.219, 22.375], [0.416, 9.172, 18.731], [0.661, 9.217, 20.799], [5.447, 5.894, 14.706], [6.771, 6.485, 13.528], [8.453, 4.8, 12.773], [0.705, 3.975, 22.749], [0.122, 5.438, 13.981], [1.63, 3.974, 19.22], [10.184, 2.055, 14.013], [3.189, 9.22, 20.987], [9.768, 0.442, 18.901], [9.982, 6.256, 16.823], [3.214, 7.366, 17.256], [8.441, 2.225, 20.987], [0.705, 0.474, 22.749], [7.327, 7.474, 21.278], [4.509, 2.148, 16.957], [3.513, 7.472, 22.802], [9.912, 9.223, 22.386], [5.718, 5.748, 18.7], [8.44, 9.226, 21.0], [3.186, 5.722, 20.986], [8.316, 0.435, 17.44], [0.668, 2.223, 20.794], [4.583, 3.94, 18.824], [7.05, 0.479, 19.087], [0.66, 5.727, 20.797], [3.192, 2.221, 20.993], [5.954, 3.979, 22.75], [5.696, 2.232, 18.674], [3.514, 0.47, 22.806], [5.593, 9.253, 18.658], [9.744, 3.97, 18.395], [8.123, 0.895, 15.305], [1.901, 0.237, 15.671], [7.328, 0.475, 21.283], [1.791, 7.47, 19.155], [8.439, 5.725, 20.996], [5.953, 7.468, 22.745], [8.309, 7.529, 17.413], [7.325, 3.975, 21.278], [3.192, 0.649, 17.318], [4.66, 2.222, 22.382], [4.524, 5.753, 17.13], [5.914, 2.228, 20.799], [7.073, 7.476, 19.082], [0.704, 7.474, 22.759], [5.914, 9.218, 20.792], [2.076, 3.972, 21.277], [2.077, 0.471, 21.278], [0.712, 9.517, 15.717], [0.585, 8.73, 14.359], [3.188, 7.097, 15.266], [1.992, 2.405, 17.264], [9.638, 9.344, 16.854], [9.701, 7.536, 18.867], [8.135, 4.002, 17.665], [3.337, 4.383, 15.167], [9.23, 2.169, 15.268], [9.99, 1.731, 16.799], [9.503, 5.602, 15.296], [1.994, 5.612, 17.304], [7.105, 9.214, 17.202]]}, "structure_after_r2SCAN": {"cell_angstrom": [10.5, 10.5, 28.0], "elements": "Si O O O O O O Si O Si O O Si O Si Si O O O O O O O Si O Si Si Si O Si O O Si O Si O O O Si Si O O O O O O Si Si O O O O O O Si Si O O O O O Si Si O O O O Si O Si O Si Hf O O Hf O O Hf Hf Hf O O Hf O O Hf O O O O O O Hf Hf O O Hf O O O O O O O O Hf O O Hf O O Hf Hf O O Hf O O O O O O Hf O Hf O O O Hf O O O Hf Hf Hf Hf O O O O O Hf Hf V O O O O O Ge O V O Ge O O", "tags": "1110101010101110100110010101011000111110100101100001110011010011010000012111122211122211212122121112111211122212212212112221211112122121212122221111111111111", "positions_angstrom": [[7.248, 4.105, 11.742], [2.533, 10.356, 11.238], [8.082, 6.64, 15.015], [4.388, 4.452, 6.074], [2.454, 7.67, 11.558], [7.135, 4.186, 6.007], [2.388, 2.516, 11.764], [8.097, 5.47, 6.382], [6.956, 2.578, 12.124], [2.338, 1.19, 5.818], [6.43, 1.394, 9.803], [5.652, 2.505, 7.451], [5.599, 7.371, 9.639], [7.028, 6.593, 9.808], [9.984, 5.167, 12.527], [0.326, 8.301, 8.443], [8.196, 8.239, 11.768], [5.387, 7.601, 8.052], [7.51, 8.94, 6.985], [6.963, 0.018, 12.026], [3.481, 5.748, 12.874], [2.685, 3.723, 7.786], [7.8, 0.941, 7.576], [1.517, 3.622, 10.949], [9.202, 10.196, 5.43], [6.246, 1.313, 11.41], [0.176, 9.542, 5.761], [3.185, 6.237, 11.377], [9.549, 5.746, 5.681], [3.229, 1.306, 11.087], [10.062, 6.491, 11.62], [5.148, 8.707, 5.79], [6.307, 1.23, 8.223], [0.181, 9.492, 7.375], [1.76, 8.978, 10.942], [6.087, 5.133, 12.08], [9.584, 8.07, 9.476], [4.398, 6.549, 10.33], [7.348, 5.197, 9.08], [5.132, 10.328, 6.046], [8.574, 3.846, 15.755], [1.743, 5.409, 5.846], [5.978, 4.854, 8.288], [2.303, 5.028, 10.704], [0.517, 6.892, 7.653], [3.405, 1.7, 9.507], [3.681, 5.687, 14.498], [0.481, 6.482, 6.079], [0.49, 7.967, 5.293], [2.345, 2.781, 5.361], [3.814, 0.568, 5.501], [5.881, 8.771, 10.423], [1.619, 8.708, 9.338], [0.173, 3.947, 11.775], [2.765, 4.144, 6.216], [6.256, 7.944, 6.721], [7.781, 4.136, 10.215], [6.0, 8.155, 12.997], [8.501, 5.274, 7.958], [4.683, 1.26, 11.766], [6.557, 0.323, 5.383], [7.849, 10.387, 6.314], [6.727, 8.95, 11.804], [0.25, 9.058, 11.551], [1.267, 0.123, 5.189], [1.104, 2.864, 9.551], [5.297, 0.058, 7.672], [2.272, 2.344, 8.531], [1.971, 1.234, 7.402], [5.749, 4.013, 6.897], [7.004, 6.656, 6.102], [9.634, 7.977, 11.105], [9.629, 2.042, 22.406], [4.279, 0.372, 18.955], [6.833, 3.814, 19.212], [0.377, 5.55, 18.682], [7.151, 2.232, 17.368], [3.231, 3.791, 22.832], [1.788, 7.29, 21.31], [4.379, 5.539, 22.398], [3.158, 3.816, 17.016], [3.871, 9.118, 17.171], [4.318, 7.297, 18.901], [9.627, 5.541, 22.414], [5.629, 5.54, 20.814], [5.671, 0.289, 22.78], [0.324, 2.056, 18.64], [7.169, 5.44, 17.383], [8.479, 7.292, 22.841], [1.237, 8.336, 17.033], [8.482, 0.298, 22.84], [1.564, 0.209, 18.943], [8.48, 3.79, 22.836], [4.378, 9.037, 22.404], [0.178, 8.99, 18.759], [0.378, 9.035, 20.829], [5.312, 5.824, 14.687], [6.663, 6.398, 13.535], [8.392, 4.778, 12.76], [0.422, 3.793, 22.779], [-0.001, 5.337, 14.062], [1.339, 3.791, 19.274], [10.003, 1.968, 14.07], [2.906, 9.038, 21.016], [9.508, 0.241, 18.922], [9.78, 6.072, 16.883], [2.995, 7.166, 17.252], [8.158, 2.043, 21.017], [0.422, 0.291, 22.779], [7.044, 7.292, 21.307], [4.304, 1.944, 16.935], [3.231, 7.289, 22.831], [9.63, 9.041, 22.416], [5.474, 5.566, 18.722], [8.157, 9.044, 21.03], [2.903, 5.54, 21.015], [8.081, 0.264, 17.451], [0.385, 2.04, 20.823], [4.33, 3.759, 18.799], [6.785, 0.306, 19.094], [0.377, 5.544, 20.827], [2.91, 2.038, 21.022], [5.672, 3.796, 22.779], [5.449, 2.049, 18.688], [3.231, 0.288, 22.835], [5.34, 9.071, 18.676], [9.495, 3.797, 18.435], [7.947, 0.714, 15.314], [1.605, 0.019, 15.736], [7.045, 0.293, 21.312], [1.538, 7.281, 19.187], [8.156, 5.543, 21.026], [5.671, 7.286, 22.775], [8.075, 7.352, 17.449], [7.042, 3.793, 21.307], [2.951, 0.476, 17.332], [4.378, 2.04, 22.411], [4.348, 5.576, 17.1], [5.632, 2.046, 20.828], [6.81, 7.3, 19.104], [0.421, 7.292, 22.788], [5.632, 9.036, 20.822], [1.793, 3.789, 21.306], [1.794, 0.289, 21.308], [0.459, 9.256, 15.741], [0.335, 8.457, 14.383], [3.004, 6.936, 15.261], [1.799, 2.259, 17.305], [9.41, 9.164, 16.853], [9.447, 7.383, 18.904], [7.899, 3.826, 17.694], [3.218, 4.244, 15.085], [9.018, 2.023, 15.305], [9.762, 1.599, 16.85], [9.327, 5.44, 15.341], [1.816, 5.387, 17.339], [6.872, 9.032, 17.229]]}, "run_times": ["melt and quench of 2 cells with the learned potential PET-MAD, 64 runs (157 atoms): 1,964 to 4,456 s each on 4 vCPUs (AMD EPYC, Intel Xeon).", "r²SCAN relaxation, 128 runs (157 atoms): 90 to 927 s each on 16 vCPUs (AMD EPYC, Intel Xeon).", "HSE06 single point, 4 runs (157 atoms): 409 to 701 s each on 16 vCPUs (AMD EPYC)."]}